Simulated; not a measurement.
{"formula": "Sr2Ge2Se5", "space_group": "P2_1/c", "property": "point defect", "of": {"defect": "As on Se's site", "site": ["Se", "4e", 0.0996, 0.0887, 0.9406]}, "method": {"name": "r²SCAN+rVV10 supercell at one k-point, searched from several starting structures in PBEsol, corrected for its size, and set against HSE06's band edges", "program": "VASP 6.6.1, with our DFT code for the band edges and the permittivity, and pydefect 0.10.1 for the correction", "known_error": "Twenty-four acceptors' levels were 0.26 eV from measured ones on average, and mostly too deep; formation energies were 0.5 eV off for Schottky and Frenkel pairs, nearly all in halides, and a like calculation of neutral oxygen vacancies was 0.8 eV off."}, "notes": ["Charges from +1 to −1 were calculated, in a supercell of 72 atoms whose images lie 12.1 Å apart. There, at one mean-value k-point, away from Γ, VASP relaxed twelve defect structures with PBEsol, and then, with r²SCAN+rVV10, the best at each charge that the defect held. A relaxation stops, often at its first step in the second functional, once it is predicted to gain under 4 meV more in the first or 8 meV in the second, and that gain is counted. One that runs out of steps may have up to 50 meV left. The size correction (after Kumagai and Oba) uses a static permittivity of 11.5 to 15.6 by axis. Of three sites it is on the one that is lowest at a charge of −1, by 0.54 and 0.80 eV in PBEsol. Its other charges were started only there, and on another site its levels may differ. Of the five sites that Se has, only three were calculated.", "Only the nearest neighbours are listed, so longer bonds may be left out.", "The remaining notes are on the crystal's structure and ground state.", "The gap in r²SCAN+rVV10 is typically 20 to 30% too narrow, by our tests."], "caution": "Some of these results are doubtful; see the notes after them.", "values": {"host_band_gap_eV": 2.15, "stable_charges": [1, -1], "further_charges_may_be_stable": true, "transition_levels": [{"charges": "+1/-1", "above_valence_band_eV": 0.98, "below_conduction_band_eV": 1.17}], "formation_energy_with_fermi_level_at_valence_band_top_eV": {"+1": 0.04, "-1": 2.0}, "formation_energy_with_fermi_level_in_mid_gap_eV": 0.93, "growth_for_these_energies": {"favours_the_defect": "most", "chemical_potentials_from_elements_at_0_K_eV": {"As": -0.07, "Se": -0.54}, "in_equilibrium_with": ["solid GeAs₂ from the Materials Project", "solid GeAs from the Materials Project", "solid SrSe from the Materials Project"]}}, "structure": {"cell": {"a": 8.451, "b": 12.29, "c": 12.094, "beta": 130.58}, "sites": [["Sr", "4e", 0.0142, 0.1625, 0.4685], ["Sr", "4e", 0.4597, 0.6971, 0.5211], ["Ge", "4e", 0.1589, 0.0507, 0.1638], ["Ge", "4e", 0.4861, 0.0195, 0.6879], ["Se", "4e", 0.0656, 0.2056, 0.2214], ["Se", "4e", 0.0996, 0.0887, 0.9406], ["Se", "4e", 0.253, 0.5575, 0.9575], ["Se", "4e", 0.3224, 0.5079, 0.286], ["Se", "4e", 0.4776, 0.7125, 0.7928]], "relaxed_in": "r²SCAN+rVV10", "starting_structure": "a calculated one from the Materials Project"}, "ground_state": {"method": "r²SCAN+rVV10", "program": "our DFT code", "energy_above_hull_meV_per_atom": 0, "magnetic_order": "none"}, "notes_on_the_results": {"notes": ["Aligned by the mean electrostatic potential, HSE06's valence-band top lies 0.30 eV below r²SCAN+rVV10's, and its conduction-band bottom 0.21 eV above r²SCAN+rVV10's, whose gap is 1.63 eV with the supercell's settings. Unless it is said below, a deep level stays put while those edges move, so its depth changes by that edge's shift.", "The level (+1/−1) takes more than one electron at once, but there the charge 0 lies 0.03 eV higher with its hole self-trapped (and its self-interaction taken out), so near that a negative U isn't shown.", "At a charge of −1, it has 2 Ge at 2.38 Å, where Se had 2 Ge at 2.39 to 2.45 Å. At a charge of +1, it has 1 Se at 2.41 Å and 2 Ge at 2.48 Å, where Se had 2 Ge at 2.39 to 2.45 Å, and one Se atom has moved 1.4 Å towards the defect's site.", "The following capture's numbers are only for information, and aren't settled, since one of its two states is never stable. At a charge of 0 the defect can capture an electron from the conduction-band bottom, which frees 1.20 eV. The atoms then move, by 4.2 amu^½ Å in mass-weighted distance, and give 0.36 eV to phonons, so the emission peaks at 0.84 eV. Of that relaxation, 0.11 eV is the correction for the cell's size, mostly for the ions' polarisation beyond it. The motion and its forces are only those within the cell. By the forces that set off that motion, the phonons' mean energy is 19 meV, and so the Huang–Rhys factor is 19. That makes the band 0.20 eV wide at half its height in the cold, and 0.33 eV at 300 K. The two states' parabolas cross 0.49 eV up, which is the classical barrier to capture without light. Any error in HSE06's gap passes into these energies. This capture is at the level (0/−1), 0.95 eV above the valence-band top and 1.20 eV below the conduction-band bottom. That isn't among the levels above, since the state at a charge of 0 misses being stable by 0.03 eV where it comes nearest. In that state the hole traps itself. 50% of its orbital is on one As, with 9% on one Se nearby. The As's 2 bonds to Ge, of 2.38 Å, lengthen by 0.05 Å, and its 2 bonds to Sr, of 3.21 to 3.45 Å, lengthen by between 0.08 and 0.14 Å. Farther out, one Se at 3.85 Å moves most, by 0.25 Å inwards.", "With the Fermi level at the valence-band top, the formation energy is 1.05 eV at a charge of 0. By these runs that charge is never stable.", "With the Fermi level less than 0.15 eV below the conduction-band bottom its energy is below zero, so it would form until it had pushed the Fermi level back."]}, "run_times": {"this_property": ["Our DFT code, r²SCAN single point (36 atoms, 12 k-points): 48 s on 4 vCPUs (AMD EPYC).", "Our DFT code, r²SCAN single point (36 atoms, 54 k-points): 38 s on 16 vCPUs (AMD EPYC).", "Our DFT code, r²SCAN single point with band energies, 3 runs (36 atoms, 12 k-points): from 33 s (bands at 29 k-points) to 57 s (bands at 54 k-points) on 16 vCPUs (AMD EPYC), summing to 2.0 min.", "Our DFT code, HSE06 single point with band energies (36 atoms, 8 k-points, bands at 2 k-points): 6.0 min on 32 vCPUs (AMD EPYC).", "Our DFT code, r²SCAN single point with band energies (36 atoms, 24 k-points, bands at 4 k-points): 19 s on 16 vCPUs (AMD EPYC).", "Our DFT code, r²SCAN DFPT Γ-point phonons, permittivity and Born charges with their ground state (36 atoms, 24 k-points, further k-points of its own for the field's response): 7.3 min on 16 vCPUs (AMD EPYC).", "pydefect, finite-size charge corrections, 38 runs: 2 to 4 s each on 4 vCPUs (AMD EPYC), summing to 1.7 min.", "Its runs, timed or not, include those on the perfect crystal, and any on an element, but not those behind its hull of competing phases."]}}